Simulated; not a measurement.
{"formula": "Cu2MgSiSe4", "space_group": "Pmn2_1", "property": "point defect", "of": {"defect": "Al on Si's site"}, "method": {"name": "HSE06 supercell at one k-point, with the atoms relaxed from where r²SCAN left them after a search in PBEsol, and corrected for its size, with r²SCAN's changes of energy in a larger supercell of 160 atoms", "program": "VASP 6.6.1, with our DFT code for the band gap and the permittivities, and pydefect 0.10.1 for the correction", "known_error": "Only two deep acceptors' levels were checked, which were 0.06 and 0.13 eV deeper than measured; those tests had no larger supercell and no relaxation in the hybrid."}, "notes": ["Charges from +1 to −1 were calculated, in a supercell of 64 atoms whose images lie 12.3 Å apart. There, at one mean-value k-point, away from Γ, VASP relaxed 13 defect structures with PBEsol, and then, with r²SCAN, the best at each charge that the defect held. A relaxation stops, often at its first step in the second functional, once it is predicted to gain under 4 meV more in the first or 8 meV in the second, and that gain is counted. One that runs out of steps may have up to 50 meV left. The size correction (after Kumagai and Oba) uses a static permittivity of 8.8 to 9.3 by axis.", "Only the nearest neighbours are listed, so longer bonds may be left out.", "The remaining notes are on the crystal's structure and ground state.", "r²SCAN puts Cu's and Ag's filled d levels too high, so such a compound's gap is typically 0.6 to 1.1 eV too narrow, and can close."], "caution": "Some of these results are doubtful; see the notes after them.", "structure": {"cell": {"a": 7.955, "b": 6.782, "c": 6.514}, "sites": [["Cu", "4b", 0.2474, 0.177, 0], ["Mg", "2a", 0, 0.3461, 0.4889], ["Si", "2a", 0, 0.6764, 0.9913], ["Se", "2a", 0, 0.3533, 0.8868], ["Se", "2a", 0, 0.6967, 0.344], ["Se", "4b", 0.2315, 0.8409, 0.8678]], "relaxed_in": "r²SCAN", "starting_structure": "a measured one from the Crystallography Open Database"}, "values": {"host_band_gap_eV": 2.18, "stable_charges": [0, -1], "transition_levels": [{"charges": "0/-1", "above_valence_band_eV": null, "below_conduction_band_eV": null}]}, "ground_state": {"method": "r²SCAN", "program": "our DFT code", "energy_above_hull_meV_per_atom": 14, "magnetic_order": "none"}, "notes_on_the_results": {"notes": ["VASP then relaxed the perfect cell and two of the defect's structures in HSE06, on the same lattice. The perfect cell's atoms moved by up to 0.02 Å, which gained 0.08 eV, and the defect's structures were given the same moves beforehand. The valence-band top is the perfect cell's highest level, moved by r²SCAN's step from its k-point to the true top. The gap of 2.18 eV is HSE06's by our DFT code on r²SCAN's structure, plus the 0.08 eV by which relaxing widened it at the cell's k-point.", "A carrier is widely spread in the hybrid. In so small a cell its exchange with itself and the size correction then make its level too deep, so that isn't settled. In our tests such acceptors came out 0.15 to 0.35 eV deeper than measured.", "With r²SCAN, VASP also relaxed the states that are stable or nearly so in a larger supercell, of 160 atoms whose images lie 15.9 Å apart, and corrected them likewise. That changed their energies by 0.00 eV at −1. HSE06 wasn't run in that cell, and its energies at those charges are given the same changes.", "As the Fermi level rises through the gap, the defect's charge goes from 0 to −1. (0/−1) isn't settled, and came out 0.24 eV above the valence-band top and 1.94 eV below the conduction-band bottom. No positive state was found to be stable in the gap.", "Counting from the valence-band top, the study from r²SCAN's energies, in HSE06's gap of 2.10 eV on r²SCAN's structure, has (0/−1) shallow, about 0.11 eV from the valence-band top by a hydrogen-like model.", "At a charge of −1, it has 4 Se at 2.37 Å, where Si had 4 Se at 2.28 Å. At a charge of 0, with one unpaired electron, it has 4 Se at 2.37 Å, where Si had 4 Se at 2.28 Å.", "The defect's own relaxation in HSE06 gained 0.01 eV at 0 and 0.01 eV at −1. At a charge of 0 a carrier has a wide orbital, which in so small a cell gains up to 0.09 eV too much by exchange with itself, so it may be bound that much less.", "The following capture's numbers are only for information, and aren't settled, since its level isn't. At a charge of 0 the defect can capture an electron from the conduction-band bottom, which frees 1.94 eV. The atoms then move, by 0.5 amu^½ Å in mass-weighted distance, and give 0.06 eV to phonons, so the emission peaks at 1.88 eV. Of that relaxation, 0.04 eV is the correction for the cell's size, mostly for the ions' polarisation beyond it. The motion and its forces are only those within the cell. They relax too little within the cell for the phonons' energy to be told from noise, but by a classical estimate the band is 0.13 eV wide at half its height at 300 K. As it came, that energy is 33 meV, for a Huang–Rhys factor of 1.7, which is only for information. The two states' parabolas cross 15.9 eV up, which is the classical barrier to capture without light. Any error in HSE06's gap passes into these energies."]}, "run_times": {"this_property": ["Our DFT code, r²SCAN single point (16 atoms, 36 k-points): 23 s on 4 vCPUs (AMD EPYC).", "Our DFT code, HSE06 single point with band energies (16 atoms, 54 k-points, bands at 5 k-points): 5.0 min on 16 vCPUs (AMD EPYC).", "Our DFT code, r²SCAN single point with band energies (16 atoms, 54 k-points, bands at 4 k-points): 20 s on 4 vCPUs (AMD EPYC).", "Our DFT code, r²SCAN DFPT Γ-point phonons, permittivity and Born charges with their ground state (16 atoms, 72 k-points, further k-points of its own for the field's response): 10 min on 4 vCPUs (Intel Xeon 6975P-C).", "pydefect, finite-size charge corrections, 16 runs: 2 to 4 s each on 4 vCPUs, summing to 41 s.", "Its runs, timed or not, include those on the perfect crystal, and the semilocal search for the defect's structures."]}}